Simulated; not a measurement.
{"formula": "Nb6C5O", "space_group": "C2/m", "property": "orbital make-up of the electronic states", "method": {"name": "r²SCAN, with Löwdin's projections of the states", "program": "our DFT code", "known_error": "In our tests on 61 crystals, our DFT code and VASP agreed within 0.05 eV on a centre and 1 point on a share nine times in ten, but another choice of orbitals often changes a share by 10 to 60% of itself, and typically moves a centre by 0.1 eV, or by 0.3 for an early metal's d and 0.7 for a metal's p."}, "notes": ["Our DFT code projects the states on free atoms' orbitals, made orthogonal by Löwdin's method, and our own script averages over energy, so counts and shares are approximate.", "A shell's centre is the mean energy of the middle 80% of its filled states, over all its element's atoms, and its marks are the means around their 10% and 90% points. Its count includes its share of the bonds, so a formally empty shell has one too.", "What a shell has below the lowest energy that is counted, as in the 2s bands of N, O and F, is left out, so its count can be short.", "Energies are from the Fermi level, and states are counted down to −12 eV. A shell may have gaps between its marks, so its centre is a mean and needn't be a level. Weight in a distant band can pull a mark far out, and the centre too.", "Densities of states are of both spins, and are converged to about 5%, except beside narrow peaks and in dips. Those at the Fermi level are averaged over about 0.1 eV, so beside a steep edge they take in its tail.", "The rest of the states lies in shells that aren't named, such as most elements' outer s, or in no orbital, as between the atoms. Most metals' empty p shells aren't projected on, so their neighbours' counts and shares take in part of that weight."], "structure": {"cell": {"a": 5.504, "b": 9.553, "c": 5.491, "beta": 109.44}, "sites": [["Nb", "4i", 0.2383, 0, 0.7724], ["Nb", "8j", 0.2343, 0.178, 0.2419], ["C", "2a", 0, 0, 0], ["C", "4g", 0, 0.3371, 0], ["C", "4h", 0, 0.166, 0.5], ["O", "2d", 0, 0.5, 0.5]], "relaxed_in": "r²SCAN", "starting_structure": "a calculated one from the Alexandria database"}, "values": {"filled_shells": {"Nb 4d": {"electrons_per_atom": 3.5, "centre_eV": -4.1, "lower_mark_eV": -7.1, "upper_mark_eV": -0.8}, "C 2p": {"electrons_per_atom": 3.2, "centre_eV": -4.68, "lower_mark_eV": -6.5, "upper_mark_eV": -2.6}, "O 2p": {"electrons_per_atom": 5.0, "centre_eV": -5.98, "lower_mark_eV": -7.2, "upper_mark_eV": -2.8}}, "states_at_the_fermi_level_per_eV_per_atom": 0.43, "mean_states_per_eV_per_atom_in_ranges_from_the_fermi_level": {"−1.5 to 0 eV": 0.28, "−0.3 to 0 eV": 0.38, "0 to 0.3 eV": 0.4, "0 to 1.5 eV": 0.46}, "shares_at_the_fermi_level_percent": {"Nb 4d": 79, "C 2p": 13, "O 2p": 3, "the rest": 4}, "states_at_the_fermi_level_per_eV_per_atom_of_its_element": {"Nb 4d": 0.68, "C 2p": 0.14, "O 2p": 0.14}}, "ground_state": {"method": "r²SCAN", "program": "our DFT code", "energy_above_hull_meV_per_atom": 38, "magnetic_order": "none"}, "notes_on_the_results": {"notes": ["Within 1.5 eV of the Fermi level the density of states, per eV and atom and averaged over about 0.1 eV, is highest (0.59) at the upper end of that range. Within 1.5 eV of the Fermi level it is lowest (0.19) at −0.70 eV."]}, "run_times": {"this_property": ["Our DFT code, r²SCAN single point with density of states (12 atoms, 448 k-points, 2,925-point k-mesh for the density of states): 38 s on 16 vCPUs (AMD EPYC)."]}}